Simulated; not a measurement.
{"formula": "HfCuAu", "space_group": "I4mm", "property": "Bader charges", "method": {"name": "r²SCAN, with Bader's analysis of the density", "program": "our DFT code", "known_error": "In our tests on over 100 crystals, our DFT code's and VASP's mean charges of an element differed by 0.01 e in the median, and by about 0.3 e at most, in perchlorates, where our DFT code's match a calculation with all the electrons."}, "notes": ["A Bader charge is not an oxidation state: in a salt it's usually smaller, and in an alloy it also counts how the atoms share the space.", "Our own script averages the atoms' charges, and gives any maximum of the density on a bond between two like atoms of a non-metal or metalloid to those atoms.", "Electrons between the atoms, as in an electride, count as an atom's unless the density has a maximum there.", "The values leave out spin–orbit coupling."], "caution": "The crystal's structure or ground state is in some doubt; see the notes after the results.", "structure": {"cell": {"a": 3.411, "c": 8.601}, "sites": [["Hf", "2a", 0, 0, 0], ["Cu", "2a", 0, 0, 0.3333], ["Au", "2a", 0, 0, 0.6774]], "relaxed_in": "r²SCAN", "starting_structure": "a calculated one, made by putting other elements into a structure from the Materials Project or the Crystallography Open Database and relaxing it with the learned potential PET-OMat"}, "values": {"mean_charges_e": {"Hf": 1.64, "Cu": -0.41, "Au": -1.23}, "mean_basin_volumes_Å3": {"Hf": 13.8, "Cu": 14.5, "Au": 21.8}}, "ground_state": {"method": "r²SCAN", "program": "our DFT code", "energy_above_hull_meV_per_atom": 64, "magnetic_order": "ferromagnetic", "kind_of_order_is_decided_in_this_method": false}, "notes_on_the_results": {"notes": ["The remaining notes are on the crystal's structure and ground state.", "The magnetic order is undecided, since a rougher run with opposed spins, which are slight within the atomic spheres, ended near or below parallel spins and wasn't followed up. DFT often gives a metal weak moments that the real one lacks, so this one's may not be real."]}, "run_times": {"this_property": ["Our DFT code, r²SCAN single point with Bader charges (3 atoms, 4,608 k-points, spin-polarised): 2.2 min on 4 vCPUs (Intel Xeon)."]}}